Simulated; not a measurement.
{"formula": "BiAlF6", "space_group": "R-3", "property": "dielectric response", "method": {"name": "r²SCAN perturbation theory, at 0 K", "program": "dft", "known_error": "In our tests of r²SCAN on salts of Pb or Bi, without spin–orbit coupling, the static permittivity was typically 17% from the measured one and up to 68% (12 crystals), and no electronic permittivity under 10 was compared with a measurement."}, "notes": ["The indices and the reflectance, at normal incidence, hold well below the gap and above the vibrations, and the polarisability is by Clausius and Mossotti's relation. A single permittivity is a mean over directions, and the single index and the reflectance follow from the mean electronic permittivity. The principal indices are listed lowest first, and the birefringence is their spread.", "Tensors have x along a and y in the plane of a and b, and a Born tensor is that of the atom at its site's listed position, with a row for each direction of the field.", "The listed frequencies are harmonic, at Γ and transverse, with each degenerate set given once. Stability away from Γ wasn't calculated.", "The remaining notes are on the crystal's structure and ground state.", "Without spin–orbit coupling, the gap in r²SCAN of a compound of Pb, Bi or Po can be far wider than the real one, as it is in PbTe and Bi₂Te₃.", "With spin–orbit coupling a gap in r²SCAN is usually too narrow, so it needn't be nearer the real one than the gap without."], "structure": {"cell": {"a": 5.199, "c": 14.19}, "sites": [["Bi", "3a", 0, 0, 0], ["Al", "3b", 0, 0, 0.5], ["F", "18f", 0.0044, 0.2856, 0.5739]], "relaxed_in": "r²SCAN", "starting_structure": "a calculated one from the Alexandria database"}, "values": {"static_permittivity": 8.98, "electronic_permittivity": 2.41, "ionic_permittivity": 6.57, "refractive_index": 1.55, "principal_refractive_indices": [1.551, 1.551, 1.558], "birefringence": 0.006, "reflectance_below_the_gap": 0.047, "electronic_polarisability_Å3_per_formula_unit": 8.46, "static_permittivity_tensor": [[8.72, 0, 0], [0, 8.72, 0], [0, 0, 9.51]], "electronic_permittivity_tensor": [[2.41, 0, 0], [0, 2.41, 0], [0, 0, 2.43]], "born_charges_e": [{"site": "Bi", "mean": 4.07, "tensor": [[4.08, -0.15, 0], [0.15, 4.08, 0], [0, 0, 4.05]]}, {"site": "Al", "mean": 3.33, "tensor": [[3.18, 0.65, 0], [-0.65, 3.18, 0], [0, 0, 3.61]]}, {"site": "F", "mean": -1.23, "tensor": [[-0.78, -0.22, -0.09], [-0.06, -1.65, -0.76], [-0.07, -0.75, -1.28]]}], "infrared_active_frequencies_cm-1": [123, 132, 194, 233, 374, 386, 531, 541], "permittivity_that_each_adds": [1.09, 2.42, 0.73, 0.84, 0.01, 0.33, 0.73, 0.42], "other_optical_frequencies_cm-1": [126, 216, 307, 325, 429, 595], "highest_polar_longitudinal_frequency_cm-1": 692}, "ground_state": {"method": "r²SCAN", "program": "dft", "energy_above_hull_meV_per_atom": 52, "magnetic_order": "none"}, "notes_on_the_results": {"notes": ["Of the 6.57 that the ions add to the mean permittivity, 2.42 comes from the vibration at 132 cm⁻¹ (kinetic energy 64% F and 31% Bi), 1.09 from that at 123 cm⁻¹ (68% F and 29% Bi) and 0.84 from that at 233 cm⁻¹ (92% F). The polar vibrations' mean frequency, weighted by what each adds and taken over inverse squares, is 161 cm⁻¹.", "The lowest optical vibration's kinetic energy is 68% F and 29% Bi, and the highest one's 100% F.", "The structure's symmetry forbids piezoelectricity."]}, "run_times": {"this_property": ["r²SCAN DFPT Γ-point phonons, permittivity and Born charges with their ground state (8 atoms, 98 k-points, further k-points of its own for the field's response): 15 s on 16 vCPUs (Intel Xeon)."]}}